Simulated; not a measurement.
{"formula": "Sr15Pd5O24", "space_group": "C2", "property": "effective masses", "method": {"name": "r²SCAN without spin–orbit coupling or phonons, as the bare bands' conductivity masses, averaged over each edge's carriers at 300 K", "program": "The DFT code and BoltzTraP2 26.3.1"}, "notes": ["A carrier's mass is the harmonic mean over directions.", "The distance to the next band is the least at one k-point, among the states within 0.1 eV of the edge.", "The moments are held in their order, which a real crystal may have lost at 300 K. Another order, even of nearly the same energy, can halve or double a heavy mass.", "Values are capped at 50 mₑ. A heavier mass is only rough, and the interpolation's noise can make it far too light.", "The calculated cell is nearly 4 copies of a smaller one. That folds the bands, so the next band can be the same one, brought from another wavevector.", "The remaining notes are on the crystal's structure and ground state.", "r²SCAN can choose the wrong magnetic order, or give one to a crystal that really has none."], "caution": "Some of these results are doubtful; see the notes after them.", "values": {"electron_mass_mₑ": 9.9, "electron_masses_by_direction_mₑ": {"along a": 3.3, "along b": "over 50", "along c": "over 50"}, "electron_density_of_states_mass_mₑ": 7.4, "effective_density_of_conduction_states_at_300_K_per_cm3": 5.1e+20, "distance_to_the_next_conduction_band_of_its_spin_eV": 0.01, "hole_mass_mₑ": 44, "hole_masses_by_direction_mₑ": {"along a": 16, "along b": "over 50", "along c": "over 50"}, "hole_density_of_states_mass_mₑ": 13, "effective_density_of_valence_states_at_300_K_per_cm3": 1.2e+21, "distance_to_the_next_valence_band_of_its_spin_eV": 0.02}, "structure": {"cell": {"a": 9.665, "b": 9.69, "c": 13.671, "beta": 90.2}, "sites": [["Sr", "2a", 0, 0, 0], ["Sr", "2a", 0, 0.3679, 0], ["Sr", "2b", 0, 0.0091, 0.5], ["Sr", "4c", 0.0031, 0.8697, 0.2493], ["Sr", "4c", 0.0039, 0.2392, 0.256], ["Sr", "4c", 0.1818, 0.5493, 0.3202], ["Sr", "4c", 0.1831, 0.6847, 0.5639], ["Sr", "4c", 0.1833, 0.5541, 0.8151], ["Sr", "4c", 0.186, 0.684, 0.0666], ["Pd", "2b", 0, 0.3703, 0.5], ["Pd", "4c", 0.2479, 0.3693, 0.6233], ["Pd", "4c", 0.2493, 0.8688, 0.8741], ["O", "4c", 0.0673, 0.4712, 0.6441], ["O", "4c", 0.0708, 0.4743, 0.157], ["O", "4c", 0.071, 0.7629, 0.9046], ["O", "4c", 0.0725, 0.7652, 0.4038], ["O", "4c", 0.1313, 0.2038, 0.5842], ["O", "4c", 0.1372, 0.1968, 0.0898], ["O", "4c", 0.1363, 0.0405, 0.8376], ["O", "4c", 0.1399, 0.0401, 0.3394], ["O", "4c", 0.2353, 0.4316, 0.4822], ["O", "4c", 0.2388, 0.8024, 0.7323], ["O", "4c", 0.242, 0.4352, 0.9829], ["O", "4c", 0.2469, 0.8045, 0.2341]], "relaxed_in": "r²SCAN", "starting_structure": "a calculated one from the Alexandria database"}, "ground_state": {"method": "r²SCAN", "program": "dft", "energy_above_hull_meV_per_atom": 21, "magnetic_order": "antiferromagnetic"}, "notes_on_the_results": {"notes": ["Electrons: 3.34 mₑ along a, 650 along b and 970 along c, with a harmonic mean of 9.93. Their density-of-states mass, with all bands and valleys, is 7.40 mₑ. At the edge's own wavevector, the next band of its spin lies 0.07 eV higher. Among the states within 0.1 eV of the edge, that vertical distance falls to about 0.01 eV.", "Holes: 15.8 mₑ along a, 290 along b and 1300 along c, with a harmonic mean of 44.4. Their density-of-states mass, with all bands and valleys, is 12.9 mₑ. At the edge's own wavevector, the next band of its spin lies 0.03 eV lower. Among the states within 0.1 eV of the edge, that vertical distance falls to about 0.02 eV.", "The gap of these bands, 1.42 eV, is well under HSE06's, 2.82, so their edges may be other states than the real ones, or have other shapes.", "The remaining notes are on the crystal's structure and ground state.", "Another structure of this formula, one from the Materials Project in space group C2 too but with its atoms arranged differently, lies 18 meV per atom below the crystal.", "Without a U, the gap in r²SCAN of a compound with moments on an open d shell can be several times too narrow."], "on_the_method": {"known_error": "We have no test on magnets or on bands as narrow as its electrons' and holes', whose masses depend strongly on the functional, and whose real carriers often hop as small polarons."}}, "run_times": {"this_property": ["r²SCAN single point with band energies, 9 runs (88 atoms, 32 k-points, spin-polarised): from 2.5 min (bands at 20 k-points) to 13 min (bands at 102 k-points) on 16 vCPUs, summing to 83 min.", "BoltzTraP2, band interpolation and Boltzmann transport (88 atoms, 28 bands, 86 irreducible k-points): 4 s on 4 vCPUs (AMD EPYC).", "Together these used 22 vCPU-hours."]}}